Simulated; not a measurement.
{"material": "amorphous La₃₁Ge₂₇Ti₂₇Ta₁₅ oxide", "family": "optical oxide films and glasses", "design": {"base": "Ti", "second": "Ge", "second_percent": 27, "third": "Ta", "third_percent": 15, "fourth": "La", "fourth_percent": 31}, "nominal_atomic_percent": {"Ge": 9.25, "La": 10.62, "O": 65.75, "Ta": 5.14, "Ti": 9.25}, "method": "One cell of this glass, which learned potentials quenched from the melt and DFT then relaxed. One cell's values scatter about the glass's. Springs kept the hot anions from pairing. So fast a quench leaves more disorder than a real glass has, and the composition may really crystallise or unmix. VASP then calculated the cells in r²SCAN+rVV10 at one k-point, without spin. A cell counts as relaxed if no force is over 0.15 eV/Å. A learned potential proposes how the ions follow a strain or a field, and directions in which it slides are pinned. That can leave one cell's modulus a fifth too high. The moduli are Voigt's averages, an upper bound. Neighbours are counted within 1.32 times the cation's usual distance to its three nearest anions, and their means are over the cations. The mean bond length averages each kind of bond's median. The formation energy is from the elements' crystals and molecules, whose runs had their own cutoff and k-meshes, with no correction. The electrons' responses are plain r²SCAN's. The spectrum is of independent electrons on a finer mesh, with the empty bands raised by HSE06's shift. Tauc's line is fitted where α is 30,000 to 200,000 per cm, and no gap is given where it ends well below the cells' lowest transitions. The index is at 633 nm, from ε∞ in a finite field, with that spectrum's dispersion.", "check_against_measurements": {"summary": "Against measurements on dense films and bulk glasses of oxides and oxynitrides, this method's mean error, and its root-mean-square error in a change, were: density 1% low and 5% (45 cases); Young's modulus 18% low and 21% (29 cases); index 1% high and 3% (34 cases); dielectric constant κ 3% low and 37% (76 cases); Tauc gap 13% low and 23% (31 cases, and 1 with no value). Over amorphous materials of all sorts, they were 1% high and 2% for 50 bond lengths, and 1% high and 13% for 53 coordination numbers. No formation energy or thermal conductivity was compared.", "properties": {"density": {"bar": "met", "least_change_taken_as_resolved": "12%"}, "Young's modulus": {"bar": "missed, with an error in a change of 21% (23% among films), against a bar of 11% and 64% for predicting no change", "least_change_taken_as_resolved": "26%"}, "refractive index": {"bar": "missed, with an error in a change of 4.1% among films, against a bar of 3.5% and 19% for predicting no change", "least_change_taken_as_resolved": "7%"}, "dielectric constant κ": {"bar": "missed, with an error in a change of 37% (45% among films), against a bar of 15% and 90% for predicting no change", "least_change_taken_as_resolved": "57%"}, "Tauc gap": {"bar": "missed, with an error in a change of 23%, against a bar of 9% and 39% for predicting no change", "least_change_taken_as_resolved": "26%"}, "mean bond length": {"bar": "missed, with an error in a change of 2.7% among films, against a bar of 2% and 22% for predicting no change", "least_change_taken_as_resolved": "4%"}, "mean coordination number": {"bar": "missed, with an error in a change of 13% (15% among films), against a bar of 10% and 69% for predicting no change", "least_change_taken_as_resolved": "17%"}}}, "known_limit": "In the comparison with measurements, five of nine films with much La or Zr had a calculated κ of 1.6 to 1.8 times the measured one, though two of LaLuO₃ had a third too little. So a rise in κ that comes from adding either may not be real.", "atoms_in_the_cell": {"Ge": 9, "La": 11, "O": 65, "Ta": 5, "Ti": 9}, "density_g_per_cm3": 5.83, "youngs_modulus_gpa": 96.144, "mean_coordination": 6.0, "mean_bond_length_angstrom": 2.165, "formation_energy_ev_per_atom": -3.066, "bulk_modulus_gpa": 94.997, "shear_modulus_gpa": 36.108, "failures": [], "structure_from_the_learned_potential": {"cubic_cell_side_angstrom": 10.952, "positions_angstrom": {"Ge": [[5.117, 8.8, 5.808], [3.819, 3.858, 2.378], [1.902, 7.865, 0.691], [2.632, 8.757, 8.698], [6.562, 0.114, 1.392], [6.952, 4.708, 2.031], [6.751, 1.449, 7.382], [2.2, 8.645, 4.879], [3.89, 1.767, 8.289]], "La": [[1.54, 4.092, 7.106], [4.942, 7.711, 2.259], [6.496, 2.552, 4.275], [10.921, 10.882, 1.835], [5.777, 2.855, 10.456], [9.942, 3.571, 10.805], [9.236, 7.353, 1.989], [2.75, 1.075, 4.641], [0.795, 0.713, 8.62], [10.213, 7.103, 9.111], [4.991, 5.652, 7.63]], "O": [[6.801, 9.373, 1.805], [9.146, 9.241, 8.609], [1.173, 9.947, 4.305], [10.26, 5.137, 2.076], [2.607, 1.61, 7.101], [9.519, 3.379, 4.164], [1.506, 9.633, 7.77], [7.115, 0.606, 3.016], [7.28, 7.744, 3.699], [8.6, 6.92, 10.709], [4.254, 3.458, 8.429], [8.107, 2.16, 6.054], [7.52, 1.017, 0.224], [1.262, 3.347, 9.527], [5.44, 7.091, 5.606], [0.062, 2.527, 1.835], [10.541, 0.355, 6.421], [7.359, 4.989, 6.439], [9.297, 6.37, 4.52], [6.739, 9.865, 9.927], [6.59, 7.388, 8.687], [5.995, 5.076, 9.852], [10.482, 8.493, 5.903], [8.034, 7.603, 6.49], [7.122, 4.879, 3.758], [7.89, 0.224, 7.911], [5.996, 9.486, 7.182], [0.93, 2.577, 5.011], [3.414, 3.759, 0.613], [10.721, 5.846, 7.152], [0.766, 5.297, 4.611], [0.464, 8.227, 1.571], [1.27, 10.678, 10.769], [9.012, 4.838, 8.92], [3.978, 7.869, 8.001], [3.764, 9.768, 9.656], [0.437, 5.549, 10.624], [5.641, 9.613, 4.326], [5.513, 1.622, 6.127], [2.942, 7.634, 3.63], [5.629, 3.521, 1.898], [4.931, 0.545, 0.938], [1.536, 7.981, 9.881], [3.485, 9.56, 5.69], [2.104, 4.239, 2.973], [2.764, 6.355, 0.769], [4.222, 5.453, 3.114], [6.701, 6.315, 1.431], [7.92, 3.859, 0.878], [4.082, 2.551, 3.6], [10.253, 3.092, 7.148], [10.09, 0.764, 3.985], [2.363, 0.633, 2.063], [1.755, 7.207, 5.751], [5.439, 1.017, 8.644], [3.128, 9.096, 1.146], [9.332, 9.777, 0.359], [3.323, 4.956, 5.753], [9.79, 1.18, 9.839], [7.271, 2.866, 8.395], [8.22, 10.068, 5.464], [2.695, 5.547, 8.798], [5.329, 7.772, 10.787], [9.374, 9.394, 3.302], [3.118, 1.34, 9.866]], "Ta": [[2.166, 4.833, 10.399], [10.016, 2.009, 5.469], [0.113, 3.886, 3.134], [8.537, 10.677, 9.92], [3.047, 0.021, 0.422]], "Ti": [[6.788, 6.592, 10.365], [8.502, 3.947, 7.499], [7.558, 6.426, 5.106], [7.914, 9.274, 7.154], [10.178, 10.031, 5.022], [10.789, 6.676, 5.608], [5.451, 8.823, 9.264], [2.668, 5.733, 4.297], [7.448, 9.619, 3.705]]}}, "structure_relaxed_by_dft": {"cubic_cell_side_angstrom": 10.908, "positions_angstrom": {"Ge": [[5.086, 8.762, 5.814], [3.794, 3.835, 2.36], [1.911, 7.827, 0.679], [2.636, 8.726, 8.626], [6.537, 0.091, 1.362], [6.938, 4.69, 2.015], [6.736, 1.437, 7.344], [2.177, 8.604, 4.892], [3.881, 1.753, 8.226]], "La": [[1.53, 4.087, 7.061], [4.924, 7.664, 2.257], [6.486, 2.551, 4.248], [10.862, 10.844, 1.818], [5.744, 2.828, 10.423], [9.916, 3.583, 10.78], [9.177, 7.359, 1.968], [2.741, 1.055, 4.62], [0.783, 0.729, 8.581], [10.19, 7.093, 9.057], [4.983, 5.611, 7.59]], "O": [[6.774, 9.309, 1.798], [9.139, 9.208, 8.597], [1.152, 9.899, 4.291], [10.183, 5.112, 2.063], [2.576, 1.625, 7.052], [9.438, 3.357, 4.151], [1.515, 9.62, 7.706], [7.086, 0.592, 2.997], [7.249, 7.718, 3.679], [8.583, 6.902, 10.651], [4.239, 3.445, 8.397], [8.055, 2.111, 6.03], [7.498, 1.031, 0.224], [1.262, 3.332, 9.466], [5.445, 7.054, 5.573], [0.054, 2.511, 1.838], [10.484, 0.347, 6.411], [7.298, 4.96, 6.419], [9.248, 6.34, 4.492], [6.713, 9.84, 9.94], [6.594, 7.38, 8.643], [5.965, 5.056, 9.814], [10.436, 8.449, 5.907], [8.011, 7.558, 6.473], [7.08, 4.864, 3.749], [7.883, 0.221, 7.907], [5.991, 9.466, 7.165], [0.912, 2.587, 4.981], [3.408, 3.713, 0.589], [10.636, 5.794, 7.123], [0.761, 5.271, 4.604], [0.474, 8.184, 1.564], [1.258, 10.616, 10.705], [8.934, 4.855, 8.912], [4.003, 7.858, 7.924], [3.757, 9.734, 9.611], [0.452, 5.527, 10.578], [5.612, 9.583, 4.327], [5.47, 1.638, 6.102], [2.922, 7.603, 3.626], [5.602, 3.515, 1.892], [4.912, 0.558, 0.925], [1.547, 7.945, 9.819], [3.461, 9.529, 5.693], [2.084, 4.243, 2.938], [2.785, 6.315, 0.747], [4.206, 5.431, 3.106], [6.705, 6.299, 1.42], [7.881, 3.808, 0.865], [4.06, 2.534, 3.588], [10.198, 3.065, 7.151], [10.05, 0.76, 3.976], [2.343, 0.627, 2.061], [1.744, 7.153, 5.757], [5.425, 0.989, 8.597], [3.14, 9.059, 1.137], [9.286, 9.715, 0.38], [3.327, 4.927, 5.727], [9.77, 1.197, 9.858], [7.25, 2.857, 8.375], [8.179, 10.023, 5.451], [2.684, 5.546, 8.718], [5.307, 7.727, 10.733], [9.337, 9.367, 3.3], [3.106, 1.332, 9.808]], "Ta": [[2.185, 4.813, 10.332], [9.968, 1.999, 5.461], [0.095, 3.876, 3.138], [8.515, 10.65, 9.893], [3.032, 0.024, 0.411]], "Ti": [[6.775, 6.567, 10.308], [8.468, 3.954, 7.493], [7.493, 6.404, 5.082], [7.897, 9.226, 7.145], [10.133, 9.983, 5.005], [10.715, 6.637, 5.581], [5.441, 8.804, 9.236], [2.662, 5.717, 4.281], [7.406, 9.595, 3.701]]}}, "run_times": ["melt and quench on the learned potential PET-MAD-S 1.6 (with VASP's single points, to correct its pressure), 6 runs (99 to 100 atoms): 6,212 to 7,509 s each on 4 vCPUs (AMD EPYC, Intel Xeon).", "r²SCAN+rVV10 relaxation in VASP, 6 runs (99 to 100 atoms): 1,158 to 5,233 s each on 16 vCPUs (AMD EPYC, Intel Xeon).", "r²SCAN response to a field in VASP, 4 runs (99 to 100 atoms): 2,349 to 5,029 s each on 16 vCPUs (AMD EPYC, Intel Xeon).", "r²SCAN+rVV10 force constants in VASP, 4 runs (99 to 100 atoms): 1,525 to 3,228 s each on 16 vCPUs (AMD EPYC).", "r²SCAN+rVV10 elastic constants in VASP, 6 runs (99 to 100 atoms): 2,865 to 4,797 s each on 16 vCPUs (AMD EPYC, Intel Xeon).", "HSE06 levels in VASP, 4 runs (99 to 100 atoms): 313 to 552 s each on 16 vCPUs (AMD EPYC, Intel Xeon).", "r²SCAN optical spectrum in VASP, 4 runs (99 to 100 atoms): 1,183 to 2,074 s each on 16 vCPUs (AMD EPYC, Intel Xeon)."]}